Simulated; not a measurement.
{"formula": "CsKAuSb", "space_group": "P2_1/m", "property": "band gap under pressure", "method": {"name": "r²SCAN+rVV10, from cells of slightly less and more volume with the shape and atoms relaxed, at 0 K", "program": "dft", "known_error": "In our tests of r²SCAN on nine mostly stiff crystals without moments, the gap's dE/d ln V was on average 1.0 eV from the measured one and its dE/dP 7 meV per GPa, though a soft crystal's error per GPa can be many times that."}, "notes": ["The slopes leave out spin–orbit coupling, which can change them.", "The remaining notes are on the crystal's structure and ground state.", "Without spin–orbit coupling, a narrow gap in r²SCAN+rVV10 of a compound of Sb, Te, Hg or Tl can be too wide as well as too narrow."], "caution": "Some of these results are doubtful; see the notes after them.", "structure": {"cell": {"a": 6.27, "b": 6.728, "c": 7.402, "beta": 110.18}, "sites": [["Cs", "2e", 0.4491, 0.25, 0.8521], ["K", "2e", 0.805, 0.25, 0.5414], ["Au", "2a", 0, 0, 0], ["Sb", "2e", 0.2009, 0.25, 0.285]], "relaxed_in": "r²SCAN+rVV10", "starting_structure": "a calculated one from the Open Quantum Materials Database"}, "values": {"gap_slope_with_pressure_meV_per_GPa": 67.1, "gap_slope_with_log_volume_eV": -1.27, "least_direct_gap_slope_with_log_volume_eV": -0.55, "hydrostatic_bulk_modulus_GPa": 18.9}, "ground_state": {"method": "r²SCAN+rVV10", "program": "dft", "energy_above_hull_meV_per_atom": 0, "band_gap_eV": 0.93, "band_gap_with_spin_orbit_eV": 0.87, "magnetic_order": "none"}, "notes_on_the_results": {"notes": ["With 2% less and more volume (steps of 0.02 in ln V), and the shape and atoms relaxed, the pressure changes by +0.40 and −0.36 GPa, which is a bulk modulus of 18.9 GPa. Each 1% of volume changes a by 0.27%, b by 0.61% and c by 0.25%, and the angles too.", "The r²SCAN+rVV10 gap changes by +28 meV when squeezed and by −23 meV when stretched, so dE/d ln V is −1.27 eV and dE/dP is 67.1 meV per GPa.", "The least direct gap changes by +14 meV when squeezed and by −8 meV when stretched, so its dE/d ln V is −0.55 eV and its dE/dP is 28.9 meV per GPa. The two sides differ, so that slope is rough.", "A slope of under 1 eV in the volume is within the method's error, so even its sign is unsure."]}, "run_times": {"this_property": ["r²SCAN+rVV10 relaxation in a fixed cell, 7 runs (8 atoms, 150 k-points): from 10 s (1 step) to 24 s (4 steps) on 16 vCPUs (Intel Xeon), summing to 2.0 min.", "r²SCAN+rVV10 single point with band energies, 3 runs (8 atoms): from 7 s to 9 s (both of those: 72 k-points, bands at 50 k-points) on 16 vCPUs (Intel Xeon), summing to 24 s.", "Together these used 39 vCPU-minutes."]}}